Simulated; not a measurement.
{"formula": "Al2SbAs", "space_group": "P-4m2", "property": "band gap under pressure", "method": {"name": "r²SCAN+rVV10, from cells of slightly less and more volume with the shape and atoms relaxed, at 0 K", "program": "dft", "known_error": "In our tests of r²SCAN on nine mostly stiff crystals without moments, the gap's dE/d ln V was on average 1.0 eV from the measured one and its dE/dP 7 meV per GPa, though a soft crystal's error per GPa can be many times that."}, "notes": ["The slopes leave out spin–orbit coupling, which can change them.", "The remaining notes are on the crystal's structure and ground state.", "Without spin–orbit coupling, a narrow gap in r²SCAN+rVV10 of a compound of Sb, Te, Hg or Tl can be too wide as well as too narrow.", "With spin–orbit coupling a gap in r²SCAN+rVV10 is usually too narrow, so it needn't be nearer the real one than the gap without."], "caution": "Some of these results are doubtful; see the notes after them.", "values": {"gap_slope_with_pressure_meV_per_GPa": null, "gap_slope_with_log_volume_eV": null, "least_direct_gap_slope_with_log_volume_eV": null, "hydrostatic_bulk_modulus_GPa": 65.9}, "structure": {"cell": {"a": 4.177, "c": 5.92}, "sites": [["Al", "2g", 0, 0.5, 0.2692], ["Sb", "1a", 0, 0, 0], ["As", "1c", 0.5, 0.5, 0.5]], "relaxed_in": "r²SCAN+rVV10", "starting_structure": "an ordered model of a disordered alloy, made by putting other elements into a structure from the Materials Project or the Crystallography Open Database and relaxing it with the learned potential PET-OMat"}, "ground_state": {"method": "r²SCAN+rVV10", "program": "dft", "energy_above_hull_meV_per_atom": 37, "band_gap_eV": 1.03, "band_gap_with_spin_orbit_eV": 0.86, "magnetic_order": "none"}, "notes_on_the_results": {"notes": ["With 2% less and more volume (steps of 0.02 in ln V), and the shape and atoms relaxed, the pressure changes by +1.37 and −1.26 GPa, which is a bulk modulus of 65.9 GPa. Each 1% of volume changes a by 0.34% and c by 0.32%.", "The r²SCAN+rVV10 gap changes by −3 meV when squeezed and by −5 meV when stretched. Those make no single slope. The squeezed side alone gives a dE/d ln V of 0.17 eV and the stretched side −0.25, and neither counts as a result.", "The least direct gap changes by −3 meV when squeezed and by −5 meV when stretched. Those make no single slope. The squeezed side alone gives a dE/d ln V of 0.17 eV and the stretched side −0.25, and neither counts as a result."]}, "run_times": {"this_property": ["r²SCAN+rVV10 relaxation in a fixed cell, 5 runs (4 atoms, 392 k-points): from 6 s (1 step) to 13 s (3 steps) on 4 vCPUs (AMD EPYC), summing to 50 s.", "r²SCAN+rVV10 single point with band energies, 3 runs (4 atoms, 96 k-points, bands at 64 k-points): 5 to 6 s each on 4 vCPUs (AMD EPYC), summing to 16 s.", "Together these used 4.4 vCPU-minutes."]}}